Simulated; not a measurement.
{"series": "The cleavage of D5₁₃ Pd2Al3", "what_changes": "the plane", "about": "These values are gathered from the members' own records, and the series may have further members that aren't given here. A pair of members is compared in the methods that have both. The methods disagree on it if two put it in opposite orders, each by more than any stated margin, and it's otherwise too close to tell if one is within that margin. Signs are counted likewise. A percentage is null where the mean size is within the margin. Agreement between methods doesn't show that they're right.", "quantities": [{"quantity": "the lowest relaxed work of separation, in J/m²", "methods_and_checks": ["The work of separation is the energy to part the crystal at a cut, per unit area, and so is the sum of the two new faces' energies. The rigid one moves the two sides apart with no atom relaxed, and the traction is its slope with the opening. r²SCAN relaxed a member in VASP 6.6.1 (a patched build), and any other functional is a single point on its structures, strained to its own lattice but for HSE06 and r²SCAN+rVV10. The main method missed its check against published measurements, most of them taken from abstracts or at second hand: Griffith's toughness was off by 64% (1.3 MPa√m) at the median of 12 measured planes of metallic crystals, and too low in 9, as plastic flow adds to the real one, and the order was right in 60% of the pairs whose measurements differ by over 30%. The plane of lowest toughness was one that is seen to cleave most readily in 36 of 47 crystals."], "members": [{"member": "(0 0 0 1)", "r2SCAN": 3.18, "PBEsol": 3.19, "RPBE": 2.63, "r2SCAN+rVV10": 3.56}, {"member": "(1 0 -1 0)", "r2SCAN": 3.06, "PBEsol": 3.19, "RPBE": 2.39, "r2SCAN+rVV10": 3.48}, {"member": "(1 1 -2 0)", "note": "No wider cell was searched.", "r2SCAN": 3.02, "PBEsol": 3.1, "RPBE": 2.4, "r2SCAN+rVV10": 3.43}, {"member": "(0 1 -1 2)", "note": "No wider cell was searched.", "r2SCAN": 3.29, "PBEsol": 3.35, "RPBE": 2.64, "r2SCAN+rVV10": 3.69}], "agreement": {"margin": 0.03, "all methods": {"on_each_member's_sign": {"agree": 4, "disagree": 0}, "on_each_pair's_order": {"agree": 3, "disagree": 0, "too_close_to_tell": 3}}, "PBEsol against r2SCAN": {"on_each_member's_sign": {"agree": 4, "disagree": 0}, "on_each_pair's_order": {"agree": 5, "disagree": 0, "too_close_to_tell": 1}, "mean_difference": 0.07, "mean_absolute_difference_as_percent_of_the_mean_size": 2.2, "mean_absolute_difference_in_changes_between_members_as_percent_of_their_mean_size": 40.9}, "RPBE against r2SCAN": {"on_each_member's_sign": {"agree": 4, "disagree": 0}, "on_each_pair's_order": {"agree": 4, "disagree": 0, "too_close_to_tell": 2}, "mean_difference": -0.623, "mean_absolute_difference_as_percent_of_the_mean_size": 19.8, "mean_absolute_difference_in_changes_between_members_as_percent_of_their_mean_size": 41.9}, "r2SCAN+rVV10 against r2SCAN": {"on_each_member's_sign": {"agree": 4, "disagree": 0}, "on_each_pair's_order": {"agree": 6, "disagree": 0}, "mean_difference": 0.402, "mean_absolute_difference_as_percent_of_the_mean_size": 12.8, "mean_absolute_difference_in_changes_between_members_as_percent_of_their_mean_size": 14.0}}}, {"quantity": "the rigid work of separation, in J/m²", "methods_and_checks": ["The work of separation is the energy to part the crystal at a cut, per unit area, and so is the sum of the two new faces' energies. The rigid one moves the two sides apart with no atom relaxed, and the traction is its slope with the opening. r²SCAN relaxed a member in VASP 6.6.1 (a patched build), and any other functional is a single point on its structures, strained to its own lattice but for HSE06 and r²SCAN+rVV10. The main method missed its check against published measurements, most of them taken from abstracts or at second hand: Griffith's toughness was off by 64% (1.3 MPa√m) at the median of 12 measured planes of metallic crystals, and too low in 9, as plastic flow adds to the real one, and the order was right in 60% of the pairs whose measurements differ by over 30%. The plane of lowest toughness was one that is seen to cleave most readily in 36 of 47 crystals."], "members": [{"member": "(0 0 0 1)", "r2SCAN": 3.33, "PBEsol": 3.29, "RPBE": 2.76, "r2SCAN+rVV10": 3.69}, {"member": "(1 0 -1 0)", "r2SCAN": 3.4, "PBEsol": 3.47, "RPBE": 2.74, "r2SCAN+rVV10": 3.81}, {"member": "(1 1 -2 0)", "note": "No wider cell was searched.", "r2SCAN": 3.11, "PBEsol": 3.18, "RPBE": 2.47, "r2SCAN+rVV10": 3.52}, {"member": "(0 1 -1 2)", "note": "No wider cell was searched.", "r2SCAN": 3.41, "PBEsol": 3.45, "RPBE": 2.72, "r2SCAN+rVV10": 3.81}], "agreement": {"margin": 0.03, "all methods": {"on_each_member's_sign": {"agree": 4, "disagree": 0}, "on_each_pair's_order": {"agree": 3, "disagree": 1, "too_close_to_tell": 2}}, "PBEsol against r2SCAN": {"on_each_member's_sign": {"agree": 4, "disagree": 0}, "on_each_pair's_order": {"agree": 5, "disagree": 0, "too_close_to_tell": 1}, "mean_difference": 0.035, "mean_absolute_difference_as_percent_of_the_mean_size": 1.7, "mean_absolute_difference_in_changes_between_members_as_percent_of_their_mean_size": 37.1}, "RPBE against r2SCAN": {"on_each_member's_sign": {"agree": 4, "disagree": 0}, "on_each_pair's_order": {"agree": 3, "disagree": 1, "too_close_to_tell": 2}, "mean_difference": -0.64, "mean_absolute_difference_as_percent_of_the_mean_size": 19.3, "mean_absolute_difference_in_changes_between_members_as_percent_of_their_mean_size": 39.2}, "r2SCAN+rVV10 against r2SCAN": {"on_each_member's_sign": {"agree": 4, "disagree": 0}, "on_each_pair's_order": {"agree": 5, "disagree": 0, "too_close_to_tell": 1}, "mean_difference": 0.395, "mean_absolute_difference_as_percent_of_the_mean_size": 11.9, "mean_absolute_difference_in_changes_between_members_as_percent_of_their_mean_size": 16.5}}}, {"quantity": "the peak of the rigid traction, in GPa", "methods_and_checks": ["The work of separation is the energy to part the crystal at a cut, per unit area, and so is the sum of the two new faces' energies. The rigid one moves the two sides apart with no atom relaxed, and the traction is its slope with the opening. r²SCAN relaxed a member in VASP 6.6.1 (a patched build), and any other functional is a single point on its structures, strained to its own lattice but for HSE06 and r²SCAN+rVV10. The main method missed its check against published measurements, most of them taken from abstracts or at second hand: Griffith's toughness was off by 64% (1.3 MPa√m) at the median of 12 measured planes of metallic crystals, and too low in 9, as plastic flow adds to the real one, and the order was right in 60% of the pairs whose measurements differ by over 30%. The plane of lowest toughness was one that is seen to cleave most readily in 36 of 47 crystals."], "members": [{"member": "(0 0 0 1)", "r2SCAN": 21.4, "PBEsol": 20.9, "RPBE": 18.4, "r2SCAN+rVV10": 22.1}, {"member": "(1 0 -1 0)", "r2SCAN": 20.5, "PBEsol": 20.4, "RPBE": 17.1, "r2SCAN+rVV10": 21.3}, {"member": "(1 1 -2 0)", "note": "No wider cell was searched.", "r2SCAN": 20.6, "PBEsol": 20.6, "RPBE": 17.2, "r2SCAN+rVV10": 21.5}, {"member": "(0 1 -1 2)", "note": "No wider cell was searched.", "r2SCAN": 22.3, "PBEsol": 22.3, "RPBE": 18.7, "r2SCAN+rVV10": 23.2}], "agreement": {"margin": 0.3, "all methods": {"on_each_member's_sign": {"agree": 4, "disagree": 0}, "on_each_pair's_order": {"agree": 3, "disagree": 0, "too_close_to_tell": 3}}, "PBEsol against r2SCAN": {"on_each_member's_sign": {"agree": 4, "disagree": 0}, "on_each_pair's_order": {"agree": 4, "disagree": 0, "too_close_to_tell": 2}, "mean_difference": -0.15, "mean_absolute_difference_as_percent_of_the_mean_size": 0.7, "mean_absolute_difference_in_changes_between_members_as_percent_of_their_mean_size": 25.8}, "RPBE against r2SCAN": {"on_each_member's_sign": {"agree": 4, "disagree": 0}, "on_each_pair's_order": {"agree": 4, "disagree": 0, "too_close_to_tell": 2}, "mean_difference": -3.35, "mean_absolute_difference_as_percent_of_the_mean_size": 15.8, "mean_absolute_difference_in_changes_between_members_as_percent_of_their_mean_size": 29.0}, "r2SCAN+rVV10 against r2SCAN": {"on_each_member's_sign": {"agree": 4, "disagree": 0}, "on_each_pair's_order": {"agree": 5, "disagree": 0, "too_close_to_tell": 1}, "mean_difference": 0.825, "mean_absolute_difference_as_percent_of_the_mean_size": 3.9, "mean_absolute_difference_in_changes_between_members_as_percent_of_their_mean_size": 11.3}}}, {"quantity": "Griffith's toughness at its least, in MPa√m", "methods_and_checks": ["The work of separation is the energy to part the crystal at a cut, per unit area, and so is the sum of the two new faces' energies. The rigid one moves the two sides apart with no atom relaxed, and the traction is its slope with the opening. r²SCAN relaxed a member in VASP 6.6.1 (a patched build), and any other functional is a single point on its structures, strained to its own lattice but for HSE06 and r²SCAN+rVV10. The main method missed its check against published measurements, most of them taken from abstracts or at second hand: Griffith's toughness was off by 64% (1.3 MPa√m) at the median of 12 measured planes of metallic crystals, and too low in 9, as plastic flow adds to the real one, and the order was right in 60% of the pairs whose measurements differ by over 30%. The plane of lowest toughness was one that is seen to cleave most readily in 36 of 47 crystals."], "members": [{"member": "(0 0 0 1)", "r2SCAN": 0.85}, {"member": "(1 0 -1 0)", "r2SCAN": 0.78}, {"member": "(1 1 -2 0)", "note": "No wider cell was searched.", "r2SCAN": 0.78}, {"member": "(0 1 -1 2)", "note": "No wider cell was searched.", "r2SCAN": 0.83}]}]}